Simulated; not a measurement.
{"formula": "BaSrFe4O8", "space_group": "P-31m", "property": "band gap", "method": {"name": "HSE06, without phonons or spin–orbit coupling", "program": "dft", "known_error": "In our tests on 44 magnetic insulators of 3d metals, HSE06 missed the measured gap, mostly an edge of absorption, by 0.7 eV on average, and was usually too wide."}, "notes": ["Excitations within a partly filled d shell can absorb light far below this gap.", "The remaining notes are on the crystal's structure and ground state.", "r²SCAN+U can choose the wrong magnetic order, or give one to a crystal that really has none."], "caution": "The crystal's structure or ground state is in some doubt; see the notes after the results.", "values": {"band_gap_eV": 4.74, "gap_type": "direct", "valence_top_at": "M", "conduction_bottom_at": "M", "least_direct_gap_eV": 4.74, "sizes_of_the_largest_moments_within_atomic_spheres_μB": {"Fe": 3.7}}, "structure": {"cell": {"a": 5.457, "c": 8.085}, "sites": [["Ba", "1a", 0, 0, 0], ["Sr", "1b", 0, 0, 0.5], ["Fe", "4h", "1/3", "2/3", 0.2283], ["O", "2c", "1/3", "2/3", 0], ["O", "6k", 0.3389, 0, 0.2901]], "relaxed_in": "r²SCAN+U (U = 2.5 eV on Fe)", "starting_structure": "a measured one from the Crystallography Open Database"}, "ground_state": {"method": "r²SCAN+U", "program": "dft", "energy_above_hull_meV_per_atom": 0, "band_gap_eV": 3.66, "magnetic_order": "antiferromagnetic"}, "notes_on_the_results": {"notes": ["The conduction bands are as low at L, to within 0.01 eV.", "The remaining notes are on the crystal's structure and ground state.", "Learned potentials relaxed some other structures of this formula and put them higher, and DFT didn't calculate them, so one may still be lower."]}, "run_times": {"this_property": ["HSE06 single point (14 atoms, 24 k-points, spin-polarised): 33 s on 16 vCPUs (AMD EPYC)."]}}